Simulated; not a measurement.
{"formula": "Zr2Rh", "space_group": "Cmcm", "property": "orbital make-up of the electronic states", "method": {"name": "r²SCAN, with Löwdin's projections of the states", "program": "our DFT code", "known_error": "In our tests on 61 crystals, our DFT code and VASP agreed within 0.05 eV on a centre and 1 point on a share nine times in ten, but another choice of orbitals often changes a share by 10 to 60% of itself, and typically moves a centre by 0.1 eV, or by 0.3 for an early metal's d and 0.7 for a metal's p."}, "notes": ["Our DFT code projects the states on free atoms' orbitals, made orthogonal by Löwdin's method, and our own script averages over energy, so counts and shares are approximate.", "A shell's centre is the mean energy of the middle 80% of its filled states, over all its element's atoms, and its marks are the means around their 10% and 90% points. Its count includes its share of the bonds, so a formally empty shell has one too.", "Energies are from the Fermi level, and states are counted down to −12 eV, or −17 for Zr 4d. A shell may have gaps between its marks, so its centre is a mean and needn't be a level. Weight in a distant band can pull a mark far out, and the centre too.", "Densities of states are of both spins, and are converged to about 5%, except beside narrow peaks and in dips. Those at the Fermi level are averaged over about 0.1 eV, so beside a steep edge they take in its tail.", "The rest of the states lies in shells that aren't named, such as most elements' outer s, or in no orbital, as between the atoms. Most metals' empty p shells aren't projected on, so their neighbours' counts and shares take in part of that weight."], "caution": "The crystal's structure or ground state is in some doubt; see the notes after the results.", "values": {"filled_shells": {"Zr 4d": {"electrons_per_atom": 3.0, "centre_eV": -2.07, "lower_mark_eV": -4.1, "upper_mark_eV": -0.4}, "Rh 4d": {"electrons_per_atom": 8.3, "centre_eV": -3.12, "lower_mark_eV": -4.2, "upper_mark_eV": -1.7}}, "states_at_the_fermi_level_per_eV_per_atom": 0.77, "mean_states_per_eV_per_atom_in_ranges_from_the_fermi_level": {"−1.5 to 0 eV": 0.82, "−0.3 to 0 eV": 0.84, "0 to 0.3 eV": 0.73, "0 to 1.5 eV": 1.15}, "shares_at_the_fermi_level_percent": {"Zr 4d": 71, "Rh 4d": 16, "the rest": 13}, "states_at_the_fermi_level_per_eV_per_atom_of_its_element": {"Zr 4d": 0.81, "Rh 4d": 0.37}}, "structure": {"cell": {"a": 3.439, "b": 14.195, "c": 4.712}, "sites": [["Zr", "4c", 0, 0.0766, 0.25], ["Zr", "4c", 0, 0.7616, 0.25], ["Rh", "4c", 0, 0.4212, 0.25]], "relaxed_in": "r²SCAN", "starting_structure": "a calculated one from the Alexandria database"}, "ground_state": {"method": "r²SCAN", "program": "our DFT code", "energy_above_hull_meV_per_atom": 45, "magnetic_order": "ferromagnetic", "kind_of_order_is_decided_in_this_method": false}, "notes_on_the_results": {"notes": ["Within 1.5 eV of the Fermi level the density of states, per eV and atom and averaged over about 0.1 eV, is highest (1.46) at +0.75 eV. Within 1.5 eV of the Fermi level it is lowest (0.64) at −0.50 eV.", "The remaining notes are on the crystal's structure and ground state.", "The crystal lies 45 meV per atom above another structure of this formula, one built by analogy with a form of Ti₂Rh, in space group I4/mmm.", "Another structure of this formula, a measured one (COD 1524522) in space group I4/mcm, lies 38 meV per atom below the crystal.", "The magnetic order is undecided, since the lowest states are too close to rank with confidence. DFT often gives a metal weak moments that the real one lacks, so this one's may not be real."]}, "run_times": {"this_property": ["Our DFT code, r²SCAN single point with density of states (6 atoms, 968 k-points, 5,600-point k-mesh for the density of states, spin-polarised): 1.9 min on 16 vCPUs (Intel Xeon)."]}}